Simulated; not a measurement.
{"formula": "Cs3Na2Sb4", "space_group": "C2/m", "property": "relaxed structure and formation energy", "method": {"name": "r²SCAN+rVV10", "program": "dft"}, "notes": ["The values with spin–orbit coupling rest on a further run, with no atom moved. All the others leave it out.", "The hull is built from a list of measured and predicted phases of these elements, in the same method. Most of those were relaxed by a learned potential and then loosely by DFT, which in a few left the potential's cell as it was.", "The states at the Fermi level are averaged over about 0.1 eV.", "A label such as Cs1 counts that element's sites, in the structure's order.", "The formation energy is relative to bcc Cs, bcc Na and rhombohedral Sb.", "Our list of phases has no other structure of this formula, so none was compared."], "structure": {"cell": {"a": 16.086, "b": 5.428, "c": 10.695, "beta": 127.1}, "sites": [["Cs", "2a", 0, 0, 0], ["Cs", "4i", 0.3554, 0, 0.5215], ["Na", "4i", 0.3065, 0, 0.1258], ["Sb", "4i", 0.0592, 0, 0.6678], ["Sb", "4i", 0.2718, 0, 0.8008]], "relaxed_in": "r²SCAN+rVV10", "before_relaxation": {"source": "a calculated one from the Open Quantum Materials Database", "space_group": "C2/m", "cell": {"a": 15.494, "b": 5.547, "c": 10.791, "beta": 125.37}, "sites": [["Cs", "2a", 0, 0, 0], ["Cs", "4i", 0.3499, 0, 0.5081], ["Na", "4i", 0.3104, 0, 0.1248], ["Sb", "4i", 0.0531, 0, 0.6634], ["Sb", "4i", 0.2735, 0, 0.8018]]}}, "values": {"formation_energy_eV_per_atom": -0.579, "energy_above_hull_meV_per_atom": 10, "cohesive_energy_eV_per_atom": 2.33, "band_gap_eV": 0.0, "states_at_fermi_level_per_eV_per_atom": 0.16, "unenhanced_sommerfeld_coefficient_mJ_per_K2_per_mol_of_atoms": 0.37, "density_g_per_cm3": 4.15, "volume_Å3_per_atom": 41.38, "magnetic_order": "none", "formation_energy_with_spin_orbit_eV_per_atom": -0.583, "band_gap_with_spin_orbit_eV": 0.0, "states_at_fermi_level_with_spin_orbit_per_eV_per_atom": 0.16, "dimensions_of_bonding": 3, "is_polar": false, "nearest_neighbours_Å": {"Sb–Sb": 2.8, "Na–Sb": 3.17, "Cs–Sb": 3.79}, "neighbours": {"Cs1": "6 Sb (4 at 3.99 and 2 at 4.20 Å), 2 Na at 4.26 Å and 6 Cs (4 at 4.96 and 2 at 5.03 Å) [4 more Na at 4.89 Å]", "Cs2": "7 Sb at 3.79 to 4.09 Å, 2 Na at 3.81 and 4.37 Å and 6 Cs (2 at 4.15 and 4 at 4.94 to 5.03 Å)", "Na": "5 Sb (1 at 3.17, 2 at 3.28 and 2 at 3.34 Å), 2 Na at 3.47 Å and 3 Cs (1 at 3.81, 1 at 4.26 and 1 at 4.37 Å) [1 more Sb at 4.04 Å]", "Sb1": "2 Sb at 2.80 and 2.88 Å (109° apart), 2 Na at 3.34 Å and 5 Cs (2 at 3.79, 2 at 4.09 and 1 at 4.20 Å) [1 more Na at 4.04 Å]", "Sb2": "1 Sb at 2.80 Å, 3 Na (1 at 3.17 and 2 at 3.28 Å) and 5 Cs (2 at 3.86, 1 at 3.95 and 2 at 3.99 Å)"}, "lowest_mixture_of_other_formulas": [{"formula": "CsSb", "space_group": "P2_1/c", "share_of_atoms": 0.667, "formation_energy_eV_per_atom": -0.623, "structure_is_from": "the Materials Project"}, {"formula": "Na3Sb", "space_group": "P6_3/mmc", "share_of_atoms": 0.222, "formation_energy_eV_per_atom": -0.56, "structure_is_from": "the Materials Project"}, {"formula": "NaSb", "space_group": "P2_1/c", "share_of_atoms": 0.111, "formation_energy_eV_per_atom": -0.437, "structure_is_from": "the Materials Project"}], "energy_above_that_mixture_meV_per_atom": 10}, "notes_on_the_results": {"notes": ["DFT reaches this structure both by itself and after a learned potential has taken the relaxation's first steps. No distortion of lower symmetry was looked for, except any that an order of spins or orbitals brings, so the crystal may be unstable against one.", "The relaxed crystal is itself among the listed phases, one from OQMD.", "No moments survive from a start with parallel spins."], "on_the_method": {"known_error": "On compounds with a large volume per atom in our tests, it missed measured formation enthalpies by 0.06 eV per atom and volumes by 1.7% on average. Its competing phases and elements may have used any of our builds. Put on one zero, their energies agreed within 0.13 meV per atom in nine of ten, but about one magnetic run in fifty ended in another state."}}, "run_times": {"relaxation_and_ground_state": ["The learned potential PET-MAD, first guess at the structure, which DFT may not use (9 atoms): 16 s on 4 vCPUs (AMD EPYC).", "r²SCAN+rVV10 single point, 3 runs (9 atoms): from 22 s (108 k-points, light settings) to 33 s (30 k-points, spin-polarised) on 4 vCPUs (Intel Xeon), summing to 86 s.", "r²SCAN+rVV10 single point (9 atoms, 108 k-points, spin-polarised, light settings): 13 s on 16 vCPUs (Intel Xeon).", "r²SCAN+rVV10 relaxation, 3 runs (9 atoms): from 14 s (45 k-points, 6 steps) to 21 s (120 k-points, 8 steps) on 16 vCPUs (Intel Xeon), summing to 54 s.", "r²SCAN+rVV10 single point with band energies (9 atoms, 135 k-points, bands at 168 k-points): 21 s on 16 vCPUs (Intel Xeon).", "r²SCAN+rVV10 single point with density of states (9 atoms, 72 k-points, 576-point k-mesh for the density of states): 14 s on 16 vCPUs (Intel Xeon).", "r²SCAN+rVV10+SOC single point with density of states (9 atoms, 72 k-points, 576-point k-mesh for the density of states): 27 s on 16 vCPUs (AMD EPYC).", "Together these used 41 vCPU-minutes."]}}